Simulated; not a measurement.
{"formula": "Sc2MgTi", "space_group": "P4/mmm", "property": "surface energy and work function", "of": {"face": "(1 0 0)", "terminations": ["MgTi, with 2 Sc at 1.63 Å beneath it as cut", "2 Sc, with MgTi at 1.63 Å beneath it as cut"]}, "method": {"name": "r²SCAN on a slab", "program": "dft", "known_error": "In our r²SCAN tests on four faces of Fe and Ni, work functions were 0.25 to 1.0 eV too low, and Fe's mean surface energy matched measurement; other magnets' are untested."}, "notes": ["The slab was started in the crystal's magnetic order, and no other was tried at the face.", "The surface stress is rough: in our test on one face of a metal, it went from 0.8 to 1.9 N/m with the mesh and the thickness.", "The moments are sizes, for each element's outermost atoms, however deep those lie. Each is within a sphere whose radius is about 0.4 of its atom's shortest bond, so a change in that bond at the face changes the value by that alone.", "The slab's two sides differ, so its energy and stress are their means, and any pair of numbers is in the order of the terminations.", "The slab is bare and stoichiometric. A learned potential (PET-OMat) chose its cut and starting positions, from which r²SCAN relaxed it, with its middle held. A reconstruction may have been missed, and no other thickness was tried."], "caution": "The crystal's structure or ground state is in some doubt; see the notes after the results.", "values": {"mean_surface_energy_J_per_m2": 1.41, "work_function_eV": [3.4, 3.0], "mean_tensile_surface_stress_averaged_over_directions_N_per_m": 1.0, "outer_atoms_move_out_from_slab_middle_A": [{"Mg": 0.04, "Ti": -0.22}, {"Sc": -0.06}], "moment_within_spheres_of_topmost_atoms_μB": [{"Ti": 1.48}, {"Ti": 1.06}], "their_moment_within_spheres_in_the_crystal_μB": [{"Ti": 1.15}, {"Ti": 1.15}]}, "structure": {"cell": {"a": 3.258, "c": 8.449}, "sites": [["Sc", "2g", 0, 0, 0.2688], ["Mg", "1c", 0.5, 0.5, 0], ["Ti", "1d", 0.5, 0.5, 0.5]], "relaxed_in": "r²SCAN", "starting_structure": "a calculated one from the Alexandria database", "slab": {"atoms": 32, "thickness_A": 13.0, "surface_cell": {"a": 6.52, "b": 8.45, "gamma": 90.0}}}, "ground_state": {"method": "r²SCAN", "program": "dft", "energy_above_hull_meV_per_atom": 15, "magnetic_order": "antiferromagnetic"}, "notes_on_the_results": {"notes": ["The cut breaks 14.5 Sc–Mg (3.23 Å), 14.5 Sc–Ti (3.02 Å), 7.3 Sc–Sc (3.26 Å), 3.6 Mg–Mg (3.26 Å) and 3.6 Ti–Ti (3.26 Å) bonds per nm², for the two new faces together.", "Another cut of this face gives 1.45 J/m², as the mean of its two sides.", "The remaining notes are on the crystal's structure and ground state.", "Only some starts reach its moments, and DFT often gives such a metal moments that the real one lacks, so this one's may not be real."]}, "run_times": {"this_property": ["The learned potential PET-OMat, first guess at the structure, which DFT may not use (8 atoms): 8 s on 4 vCPUs (AMD EPYC).", "The learned potential PET-OMat, screening and relaxations of candidate slabs, 3 runs (at most 96 atoms): from 46 s (1 face) to 4.1 min (14 faces) on 16 vCPUs (AMD EPYC), summing to 6.2 min.", "r²SCAN relaxation in a fixed cell, 5 runs (spin-polarised, cell with vacuum): from 34 s (16 atoms, 64 k-points, 3 steps) to 9.9 min (64 atoms, 12 k-points, 6 steps) on 16 vCPUs, summing to 18 min.", "r²SCAN single point, 9 runs (spin-polarised): from 17 s (8 atoms, 1,152 k-points) to 10 min (32 atoms, 63 k-points, cell with vacuum) on 16 vCPUs, summing to 33 min.", "Together these used 15 vCPU-hours.", "These runs were for 5 cuts of its faces together."]}}